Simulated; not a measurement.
{"formula": "La2AuSn2", "space_group": "C2/m", "property": "surface energy and work function", "of": {"face": "(0 0 1)", "termination": "Sn, with Au at 1.05 Å beneath it as cut"}, "method": {"name": "r²SCAN on a slab", "program": "dft", "known_error": "In our r²SCAN tests on four faces of Fe and Ni, work functions were 0.25 to 1.0 eV too low, and Fe's mean surface energy matched measurement; other magnets' are untested."}, "notes": ["The slab was started in the crystal's magnetic order, and no other was tried at the face.", "The surface stress is rough: in our test on one face of a metal, it went from 0.8 to 1.9 N/m with the mesh and the thickness.", "The slab is bare and stoichiometric. A learned potential (PET-OMat) chose its cut and starting positions, from which r²SCAN relaxed it. A reconstruction may have been missed, and no other thickness was tried.", "The values leave out spin–orbit coupling.", "The remaining notes are on the crystal's structure and ground state.", "r²SCAN can give a metal moments that are too large, or that the real one lacks, and can choose the wrong order."], "caution": "The crystal's structure or ground state is in some doubt; see the notes after the results.", "values": {"surface_energy_J_per_m2": 0.78, "work_function_eV": 3.82, "tensile_surface_stress_averaged_over_directions_N_per_m": 1.5, "outer_atoms_move_out_from_slab_middle_A": {"Sn": -0.28}}, "structure": {"cell": {"a": 11.612, "b": 4.766, "c": 11.561, "beta": 117.91}, "sites": [["La", "4i", 0.0101, 0, 0.3299], ["La", "4i", 0.1858, 0, 0.1079], ["Au", "4i", 0.277, 0, 0.66], ["Sn", "4i", 0.3537, 0, 0.4425], ["Sn", "4i", 0.4756, 0, 0.1169]], "relaxed_in": "r²SCAN", "starting_structure": "a calculated one from the Alexandria database", "slab": {"atoms": 20, "thickness_A": 20.4, "surface_cell": {"a": 4.77, "b": 6.28, "gamma": 67.7}}}, "ground_state": {"method": "r²SCAN", "program": "dft", "energy_above_hull_meV_per_atom": 36, "magnetic_order": "ferromagnetic", "kind_of_order_is_decided_in_this_method": false}, "notes_on_the_results": {"notes": ["The cut breaks 14.5 La–Sn (3.35 Å), 7.2 Au–Sn (3.04 Å), 7.2 La–Au (3.62 Å), 3.6 La–La (4.05 Å) and 3.6 Sn–Sn (3.01 Å) bonds per nm², for the two new faces together.", "Another cut of this face gives 0.8 J/m².", "The remaining notes are on the crystal's structure and ground state.", "The magnetic order is undecided, since the lowest states are too close to rank with confidence."]}, "run_times": {"this_property": ["The learned potential PET-OMat, first guess at the structure, which DFT may not use (10 atoms): 13 s on 4 vCPUs (AMD EPYC).", "The learned potential PET-OMat, screening and relaxations of candidate slabs, 3 runs (at most 96 atoms): from 29 s (1 face) to 3.3 min (14 faces) on 16 vCPUs (AMD EPYC), summing to 4.5 min.", "r²SCAN relaxation in a fixed cell, 4 runs (spin-polarised, cell with vacuum): from 2.5 min (20 atoms, 64 k-points, 8 steps) to 10 min (50 atoms, 16 k-points, 9 steps) on 16 vCPUs (Intel Xeon), summing to 22 min.", "r²SCAN single point, 7 runs (spin-polarised): from 61 s (20 atoms, 144 k-points, cell with vacuum) to 12 min (50 atoms, 25 k-points, cell with vacuum) on 16 vCPUs, summing to 31 min.", "Together these used 15 vCPU-hours.", "These runs were for 4 cuts of its faces together."]}}